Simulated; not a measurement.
{"material": "amorphous SiO₂/largely crystalline HfO₂ with an oxide layer of B, at 3.6×10¹⁴ cations/cm²", "family": "thinner and thicker dipole layers between amorphous silica and largely crystalline hafnia", "design": {"dopant": "B", "codopant": null, "share": 50, "cations": 4}, "added_cations_1e14_per_cm2": {"B": 3.63}, "method": "Learned potentials made this structure. NEP89 quenched the two films, and PET-MAD relaxed them, and then, with every mass set to 25 u, melted the middle of the stack at 5000 K, held it at 3200 K for 4.5 ps, cooled it to 1400 K in 9 ps and then to 100 K, and relaxed it. r²SCAN at 500 eV (PAW, Γ point, dipole correction) then relaxed it for up to 12 steps, towards 0.12 eV/Å. Atoms tagged 0 stayed where the potentials put them, and those tagged 2 moved as one body. The undoped stacks' and crystalline oxides' values were calculated beforehand in the DFT code, with the same PAW files. A threshold shift is the vacuum step of a blank, which is the same stack with a layer of HfO₂, less this stack's. The blank's layer has as many cations as this one. What HSE06 adds to the blank is taken from a blank with eight. No cell was tested for whether bonds still join the silica to the hafnia.", "check_against_measurements": "At this dose the method failed its check. With La, Al and Y, mean shifts from the blank were 0.165 V off, where predicting no shift gives 0.166, though the three came out in the measured order. From the stack with no layer, which wasn't the check's zero, they were 0.05 V off. The measured values were interpolated or scaled from other doses, and the other elements and quantities are unchecked at this one. No measured shift was compared for B.", "limits": "There is no silicon channel, gate metal or fixed charge, and the layer was put at the interface by hand. The potentials have no explicit long-range electrostatics. PET-MAD's energies favour large dipoles more than r²SCAN's do, so it probably exaggerates differences between layers. The slab's free faces can set its gap. The melt's height is fixed by an assumed volume for each oxide, which the added thickness mostly repeats.", "note": "This is one small glass. Its step scatters from glass to glass by 0.6 to 1.2 V, depending on the layer, so only the mean of many is a prediction. A state's shares are as the DFT code divides it among the atoms, and another division would give other shares.", "zero_of_the_shifts": "The blank only adds HfO₂ to HfO₂, which should shift nothing, yet its vacuum step lies 0.21 ± 0.05 V from that of the stack with no layer, for an unknown cause. So the zero of these shifts is unsure by about that much, and those from the blank were mostly more negative than the measured ones. This layer's mean shift is negative from the blank and positive from the stack with no layer, so the calculation doesn't show which way it moves a threshold.", "threshold_shift_of_all_cells_V": {"mean": -0.098, "standard_error": 0.08, "cells": 127, "mean_from_the_stack_with_no_layer": 0.111}, "r2SCAN": {"vacuum_step_hafnia_less_silica_eV": -1.448, "slab_gap_eV": 3.976, "highest_filled_state_shares": {"O": 0.92, "Si": 0.0, "Hf": 0.08, "B": 0.0}, "lowest_empty_state_shares": {"O": 0.41, "Si": 0.0, "Hf": 0.59, "B": 0.0}, "threshold_shift_V": -0.798, "largest_force_left_eV_per_angstrom": 0.031, "dopants": {"B": {"effective_coordination_number": 2.97, "oxygen_bond_angstrom": 1.368, "share_of_its_oxygens_on_Si": 0.36, "share_of_its_oxygens_on_Hf": 0.64}}, "Si_O_Si_bridges": 43, "oxygens_on_one_Si": 10, "O_O_bonds": 0}, "structure_from_the_learned_potentials": {"cell_angstrom": [10.5, 10.5, 28.0], "elements": "O O O O Si Si O Si Si Si Si O O Si O O O O Si O O O Si O O O Si Si O Si Si Si Si O O O O Si O O O Si O Si O O O O Si O O O O O O Si Si O Si O O O O O Si O O O O Si O O Hf O O O O O O O O O O O O O O Hf O Hf O Hf O O Hf O O O O O Hf Hf O Hf O O O O O Hf O Hf Hf Hf O Hf O Hf O Hf O O O O O O Hf Hf Hf O Hf O O O Hf Hf Hf O O O O Hf Hf O O B O O O O B O B B", "tags": "1110011010111111010010010010010001010111011110111000001101001110101001011121111211222112221122121211212122222221122212121212111222121121211211121111111111", "positions_angstrom": [[1.794, 3.355, 10.929], [0.417, 7.363, 13.52], [0.3, 4.622, 13.492], [1.158, 9.436, 7.516], [10.282, 9.322, 8.322], [7.59, 6.319, 12.32], [2.603, 1.293, 12.486], [3.871, 9.848, 6.83], [9.509, 3.971, 14.292], [7.702, 5.45, 6.781], [3.608, 0.325, 9.678], [4.196, 6.649, 11.157], [1.118, 5.852, 11.262], [10.199, 8.812, 13.835], [2.951, 9.136, 13.126], [8.126, 3.445, 10.535], [6.388, 6.367, 6.582], [0.168, 1.388, 11.443], [8.786, 3.986, 9.175], [4.925, 8.612, 6.66], [10.286, 4.468, 9.484], [4.45, 1.598, 9.151], [5.206, 7.167, 7.343], [8.286, 0.893, 11.369], [5.641, 7.363, 8.908], [8.546, 9.056, 5.742], [4.035, 6.05, 12.651], [4.771, 2.083, 7.638], [7.656, 3.997, 6.047], [1.238, 4.664, 10.15], [1.164, 9.407, 5.904], [3.706, 4.853, 8.238], [9.131, 0.048, 6.145], [4.903, 4.924, 9.371], [3.899, 6.18, 7.303], [6.416, 2.582, 12.285], [9.299, 10.493, 7.775], [5.925, 3.837, 13.174], [5.758, 3.329, 14.745], [7.419, 7.766, 13.066], [9.624, 7.906, 7.861], [9.728, 0.102, 11.217], [2.683, 6.301, 13.46], [7.983, 2.459, 11.822], [4.195, 10.284, 11.096], [0.422, 7.996, 5.496], [2.118, 0.898, 9.936], [6.791, 6.307, 10.92], [5.402, 6.303, 10.103], [3.931, 3.467, 7.406], [6.352, 2.299, 7.506], [4.395, 0.877, 6.595], [0.125, 0.099, 5.438], [2.744, 9.601, 5.645], [8.803, 8.765, 14.691], [1.708, 1.779, 11.23], [9.46, 7.758, 6.226], [9.897, 9.61, 12.496], [7.792, 2.586, 6.852], [8.871, 6.288, 6.006], [7.048, 5.011, 13.095], [8.82, 3.047, 13.089], [9.173, 6.151, 12.051], [8.246, 1.367, 5.863], [3.649, 0.024, 12.652], [8.867, 2.793, 8.064], [9.66, 2.871, 15.467], [2.251, 5.004, 8.937], [7.91, 5.144, 8.387], [0.201, 5.968, 12.599], [3.472, 9.816, 8.418], [10.156, 9.652, 9.942], [4.981, 10.416, 15.738], [10.358, 5.585, 18.127], [1.461, 9.448, 22.559], [7.344, 7.468, 16.922], [6.586, 9.241, 14.879], [5.954, 5.572, 15.43], [1.908, 7.215, 16.7], [6.703, 5.95, 22.561], [1.57, 9.336, 18.504], [3.193, 9.591, 15.861], [1.775, 7.698, 20.742], [9.518, 9.453, 22.509], [9.515, 5.957, 22.516], [7.804, 4.143, 17.167], [5.145, 6.852, 13.578], [5.556, 0.7, 22.13], [4.305, 4.207, 20.549], [8.147, 5.954, 21.04], [5.555, 9.404, 19.707], [6.202, 7.8, 18.705], [4.305, 0.7, 20.544], [7.031, 4.202, 20.746], [3.397, 5.81, 17.227], [7.03, 0.702, 20.745], [2.337, 5.972, 18.956], [4.261, 5.96, 22.507], [7.624, 5.976, 18.95], [5.084, 6.125, 18.388], [5.559, 4.202, 22.133], [6.088, 0.481, 18.725], [7.029, 7.702, 20.748], [6.396, 4.35, 18.579], [1.778, 0.7, 20.742], [9.558, 0.702, 20.555], [9.517, 2.452, 22.51], [6.704, 9.452, 22.562], [1.776, 4.204, 20.736], [2.893, 9.45, 21.026], [4.262, 9.453, 22.499], [1.226, 10.226, 16.786], [2.463, 7.974, 14.65], [0.313, 0.7, 22.137], [9.557, 4.204, 20.557], [5.555, 7.701, 22.134], [7.167, 0.81, 16.794], [0.313, 4.201, 22.137], [7.886, 9.509, 18.811], [0.311, 7.699, 22.14], [9.798, 7.991, 17.246], [1.46, 5.947, 22.56], [7.122, 2.41, 18.924], [1.46, 2.454, 22.553], [5.759, 9.331, 17.302], [2.86, 2.57, 18.877], [8.779, 2.202, 17.095], [2.896, 5.952, 21.028], [8.145, 9.452, 21.038], [4.263, 2.452, 22.498], [8.739, 6.021, 16.951], [6.704, 2.451, 22.557], [4.681, 0.44, 13.83], [2.188, 4.316, 16.919], [8.148, 2.451, 21.036], [0.826, 7.461, 18.44], [2.894, 2.453, 21.024], [4.441, 1.195, 17.54], [9.755, 0.279, 16.821], [9.558, 7.699, 20.556], [10.228, 2.672, 18.307], [1.12, 4.003, 18.525], [8.134, 9.39, 16.804], [4.305, 7.7, 20.546], [0.8, 9.35, 14.892], [5.608, 4.256, 15.738], [2.149, 1.415, 16.974], [5.049, 4.022, 16.959], [8.974, 5.333, 15.075], [4.515, 4.478, 12.674], [3.172, 1.749, 17.811], [4.151, 7.041, 15.673], [7.489, 8.581, 14.142], [5.142, 6.526, 14.896]]}, "structure_after_r2SCAN": {"cell_angstrom": [10.5, 10.5, 28.0], "elements": "O O O O Si Si O Si Si Si Si O O Si O O O O Si O O O Si O O O Si Si O Si Si Si Si O O O O Si O O O Si O Si O O O O Si O O O O O O Si Si O Si O O O O O Si O O O O Si O O Hf O O O O O O O O O O O O O O Hf O Hf O Hf O O Hf O O O O O Hf Hf O Hf O O O O O Hf O Hf Hf Hf O Hf O Hf O Hf O O O O O O Hf Hf Hf O Hf O O O Hf Hf Hf O O O O Hf Hf O O B O O O O B O B B", "tags": "1110011010111111010010010010010001010111011110111000001101001110101001011121111211222112221122121211212122222221122212121212111222121121211211121111111111", "positions_angstrom": [[1.767, 3.295, 10.91], [0.346, 7.209, 13.433], [0.264, 4.44, 13.418], [1.158, 9.436, 7.516], [10.282, 9.322, 8.322], [7.555, 6.135, 12.236], [2.56, 1.198, 12.466], [3.871, 9.848, 6.83], [9.461, 3.772, 14.191], [7.702, 5.45, 6.781], [3.598, 0.326, 9.66], [4.19, 6.616, 11.113], [1.104, 5.785, 11.237], [10.125, 8.65, 13.741], [2.874, 9.014, 13.022], [8.106, 3.408, 10.502], [6.388, 6.367, 6.582], [0.14, 1.317, 11.454], [8.786, 3.986, 9.175], [4.925, 8.612, 6.66], [10.289, 4.437, 9.468], [4.45, 1.598, 9.151], [5.206, 7.167, 7.343], [8.253, 0.802, 11.25], [5.641, 7.363, 8.908], [8.546, 9.056, 5.742], [3.996, 5.941, 12.57], [4.771, 2.083, 7.638], [7.656, 3.997, 6.047], [1.24, 4.609, 10.126], [1.164, 9.407, 5.904], [3.706, 4.853, 8.238], [9.131, 0.048, 6.145], [4.912, 4.894, 9.343], [3.899, 6.18, 7.303], [6.337, 2.445, 12.118], [9.299, 10.493, 7.775], [5.832, 3.681, 13.022], [5.643, 3.113, 14.564], [7.361, 7.595, 12.929], [9.624, 7.906, 7.861], [9.703, 0.037, 11.189], [2.642, 6.154, 13.384], [7.917, 2.348, 11.714], [4.174, 10.229, 11.052], [0.422, 7.996, 5.496], [2.101, 0.88, 9.908], [6.799, 6.172, 10.826], [5.396, 6.271, 10.067], [3.931, 3.467, 7.406], [6.352, 2.299, 7.506], [4.395, 0.877, 6.595], [0.125, 0.099, 5.438], [2.744, 9.601, 5.645], [8.725, 8.549, 14.576], [1.674, 1.72, 11.219], [9.46, 7.758, 6.226], [9.825, 9.521, 12.456], [7.792, 2.586, 6.852], [8.871, 6.288, 6.006], [6.965, 4.849, 13.004], [8.738, 2.882, 13.007], [9.133, 5.942, 11.99], [8.246, 1.367, 5.863], [3.586, -0.093, 12.585], [8.867, 2.793, 8.064], [9.591, 2.659, 15.354], [2.251, 5.004, 8.937], [7.91, 5.144, 8.387], [0.156, 5.802, 12.547], [3.472, 9.816, 8.418], [10.177, 9.605, 9.934], [4.931, 10.229, 15.619], [10.222, 5.327, 17.958], [1.32, 9.158, 22.345], [7.205, 7.222, 16.74], [6.504, 9.027, 14.747], [5.799, 5.326, 15.342], [1.782, 6.969, 16.519], [6.562, 5.66, 22.348], [1.448, 9.089, 18.327], [3.111, 9.415, 15.75], [1.634, 7.408, 20.528], [9.378, 9.163, 22.295], [9.374, 5.667, 22.302], [7.63, 3.878, 16.96], [5.094, 6.71, 13.528], [5.415, 0.41, 21.916], [4.165, 3.917, 20.335], [8.007, 5.663, 20.826], [5.461, 9.115, 19.578], [6.043, 7.518, 18.514], [4.165, 0.41, 20.33], [6.89, 3.912, 20.532], [3.252, 5.533, 17.03], [6.889, 0.411, 20.532], [2.205, 5.682, 18.75], [4.121, 5.67, 22.293], [7.468, 5.693, 18.744], [4.935, 5.824, 18.215], [5.419, 3.912, 21.919], [5.932, 0.201, 18.576], [6.889, 7.412, 20.534], [6.24, 4.066, 18.383], [1.638, 0.41, 20.528], [9.417, 0.411, 20.342], [9.376, 2.161, 22.296], [6.564, 9.162, 22.348], [1.635, 3.914, 20.522], [2.753, 9.159, 20.812], [4.122, 9.162, 22.285], [1.111, 10.058, 16.652], [2.404, 7.834, 14.553], [0.172, 0.41, 21.923], [9.416, 3.914, 20.343], [5.414, 7.411, 21.92], [6.99, 0.547, 16.607], [0.173, 3.91, 21.923], [7.743, 9.242, 18.632], [0.17, 7.408, 21.926], [9.654, 7.725, 17.099], [1.319, 5.656, 22.346], [7.02, 2.121, 18.725], [1.319, 2.163, 22.339], [5.584, 9.06, 17.17], [2.718, 2.327, 18.685], [8.625, 1.951, 16.923], [2.755, 5.661, 20.814], [8.005, 9.162, 20.824], [4.122, 2.162, 22.284], [8.598, 5.775, 16.81], [6.563, 2.161, 22.343], [4.645, 0.287, 13.74], [2.012, 4.072, 16.703], [8.007, 2.161, 20.822], [0.705, 7.204, 18.243], [2.754, 2.163, 20.81], [4.32, 0.974, 17.386], [9.612, 0.038, 16.65], [9.417, 7.408, 20.342], [10.074, 2.399, 18.133], [0.974, 3.734, 18.32], [8.016, 9.14, 16.652], [4.164, 7.41, 20.332], [0.719, 9.181, 14.798], [5.467, 3.997, 15.584], [2.043, 1.236, 16.751], [4.88, 3.712, 16.782], [8.893, 5.124, 14.946], [4.445, 4.362, 12.524], [3.058, 1.536, 17.612], [4.071, 6.881, 15.602], [7.418, 8.385, 14.014], [5.054, 6.346, 14.834]]}, "run_times": ["melt and quench of 2 cells with the learned potential PET-MAD, 64 runs (154 atoms): 2,157 to 5,452 s each on 4 vCPUs (AMD EPYC, Intel Xeon).", "r²SCAN relaxation, 128 runs (154 atoms): 102 to 802 s each on 16 vCPUs (AMD EPYC, Intel Xeon).", "HSE06 single point, 4 runs (154 atoms): 323 to 417 s each on 16 vCPUs (AMD EPYC)."]}